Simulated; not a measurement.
{"formula": "GdBi2O4I", "space_group": "P4/mmm", "property": "relaxed structure and formation energy", "method": {"name": "r²SCAN", "program": "dft", "known_error": "On oxides and halides in our tests, it missed measured formation enthalpies by 0.07 eV per atom and volumes by 1% on average. Its competing phases and elements may have used any of our builds. Put on one zero, their energies agreed within 0.13 meV per atom in nine of ten, but about one magnetic run in fifty ended in another state."}, "notes": ["A learned potential took the relaxation's first steps, and DFT finished it. No distortion of lower symmetry was looked for, except any that an order of spins or orbitals brings, so the crystal may be unstable against one.", "The values with spin–orbit coupling rest on a further run, with no atom moved and the spins started along c. All the others leave it out. In our tests on four compounds of Pb, formation energies lay 0.12 eV per atom below measured enthalpies on average without the coupling, and 0.03 below with it.", "The hull is built from a list of measured and predicted phases of these elements, in the same method. Most of those were relaxed by a learned potential and then loosely by DFT, which in a few left the potential's cell as it was.", "Without spin–orbit coupling, which lowers free atoms of Tl, Pb, Bi and Po, the cohesive energy is too high.", "Our list of phases has no other structure of this formula, so none was compared.", "Its gap is called direct or indirect in the zone of the magnetic cell, which is twice as large as the crystal's primitive cell and folds its bands.", "The gap in r²SCAN is typically 20 to 30% too narrow, by our tests.", "With spin–orbit coupling a gap in r²SCAN is usually too narrow, so it needn't be nearer the real one than the gap without.", "r²SCAN can choose the wrong magnetic order, or give one to a crystal that really has none."], "values": {"formation_energy_eV_per_atom": -2.055, "energy_above_hull_meV_per_atom": 0, "cohesive_energy_eV_per_atom": 4.71, "band_gap_eV": 1.72, "gap_is_direct": false, "least_direct_gap_eV": 2.17, "density_g_per_cm3": 8.46, "volume_Å3_per_atom": 18.79, "magnetic_order": "antiferromagnetic", "kind_of_order_is_decided_in_this_method": true, "net_moment_μB_per_formula_unit": 0.0, "formation_energy_with_spin_orbit_eV_per_atom": -1.942, "band_gap_with_spin_orbit_eV": 1.31, "dimensions_of_bonding": 3, "is_polar": false, "nearest_neighbours_Å": {"Bi–O": 2.24, "Gd–O": 2.42, "Bi–I": 3.65}, "neighbours": {"Gd": "8 O at 2.42 Å [GdO₈ cube]", "Bi": "4 O at 2.24 Å and 4 I at 3.65 Å", "O": "2 Bi at 2.24 Å and 2 Gd at 2.42 Å", "I": "8 Bi at 3.65 Å"}, "shortest_distances_of_other_pairs_Å": {"Gd–Bi": 3.73, "Gd–Gd": 3.94, "Bi–Bi": 3.94}, "lowest_mixture_of_other_formulas": [{"formula": "Bi4O5I2", "space_group": "P2_1", "share_of_atoms": 0.688, "formation_energy_eV_per_atom": -1.2, "structure_is_from": "the Materials Project"}, {"formula": "Gd2O3", "space_group": "Ia-3", "share_of_atoms": 0.312, "formation_energy_eV_per_atom": -3.722, "structure_is_from": "the Materials Project"}], "energy_above_that_mixture_meV_per_atom": -67}, "measured": ["Measured at an unlisted temperature: a = 3.926 Å and c = 9.578 Å (Schmidt et al., Zeitschrift für anorganische und allgemeine Chemie 626, 125, 2000; COD 1526543). The relaxed volume is 1.8% larger. In the measured cell, the relaxed fractional coordinates put every atom within 0.05 Å of its measured place.", "Measured: volume 18.45 Å³/atom (diffraction)."], "structure": {"cell": {"a": 3.936, "c": 9.703}, "sites": [["Gd", "1a", 0, 0, 0], ["Bi", "2h", 0.5, 0.5, 0.256], ["O", "4i", 0, 0.5, 0.1448], ["I", "1b", 0, 0, 0.5]], "relaxed_in": "r²SCAN", "before_relaxation": {"source": "a measured one from the Crystallography Open Database", "space_group": "P4/mmm", "cell": {"a": 3.926, "c": 9.578}, "sites": [["Gd", "1a", 0, 0, 0], ["Bi", "2h", 0.5, 0.5, 0.2604], ["O", "4i", 0, 0.5, 0.144], ["I", "1b", 0, 0, 0.5]]}}, "notes_on_the_results": {"notes": ["The lowest orders that were compared lie within 1 meV per magnetic atom of each other, so in this method the crystal would order only below about 10 K, if at all, unless other pairs of spins couple more strongly.", "Through its 8 O, Gd shares edges with 4 Gd and 8 Bi. Through its 4 O and 4 I, Bi shares faces with 5 Bi, edges with 4 Gd and 4 Bi, and corners with 8 Bi.", "The formation energy is relative to ferromagnetic hcp Gd, rhombohedral Bi, O₂ molecules and solid I₂.", "The relaxed crystal is itself among the listed phases, one from the Materials Project, and the Materials Project or the COD lists a sample in its space group."]}, "run_times": {"relaxation_and_ground_state": ["r²SCAN single point, 7 runs (spin-polarised): from 7 s to 13 s (both of those: 16 atoms, 32 k-points, light settings) on 4 vCPUs (AMD EPYC), summing to 64 s.", "r²SCAN relaxation (8 atoms, 64 k-points, spin-polarised, 6 steps): 12 s on 4 vCPUs (AMD EPYC).", "r²SCAN relaxation, 2 runs (spin-polarised): 10 s (16 atoms, 128 k-points, 2 steps) and 12 s (8 atoms, 256 k-points, 4 steps) on 16 vCPUs (AMD EPYC).", "r²SCAN single point with band energies, 2 runs (16 atoms, 128 k-points, spin-polarised): 12 s (bands at 13 k-points) and 13 s (bands at 43 k-points) on 16 vCPUs (AMD EPYC).", "r²SCAN single point with band energies (16 atoms, 18 k-points, bands at 10 k-points, spin-polarised): 20 s on 4 vCPUs (AMD EPYC).", "r²SCAN+SOC single point with band energies, 2 runs (16 atoms, 18 k-points): 2.1 min (bands at 10 k-points) and 7.3 min (with a search for the band edges over many further k-points) on 16 vCPUs (AMD EPYC).", "Together these used 2.8 vCPU-hours."]}}